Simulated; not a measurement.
{"formula": "MgCN2", "space_group": "R-3m", "property": "point defect", "of": {"defect": "interstitial Mg"}, "method": {"name": "r²SCAN supercell at one k-point, searched from several starting structures in PBEsol, corrected for its size, and set against HSE06's band edges", "program": "VASP 6.6.1, with our DFT code for the band edges and the permittivity, and pydefect 0.10.1 for the correction", "known_error": "This sort of defect wasn't checked systematically, but donors' levels deeper than 0.1 eV were 0.4 eV from measured ones on average, and anion vacancies' 0.6 eV; formation energies were 0.5 eV off for Schottky and Frenkel pairs, nearly all in halides, and a like calculation of neutral oxygen vacancies was 0.8 eV off."}, "notes": ["Charges from +2 to −4 were calculated, in a supercell of 60 atoms whose images lie 9.5 Å apart. There, at one mean-value k-point, away from Γ, VASP relaxed 14 defect structures with PBEsol, and then, with r²SCAN, the best at each charge that the defect held. A relaxation stops, often at its first step in the second functional, once it is predicted to gain under 4 meV more in the first or 8 meV in the second, and that gain is counted. One that runs out of steps may have up to 50 meV left. The size correction (after Kumagai and Oba) uses a static permittivity of 6.1 to 12.1 by axis.", "The remaining notes are on the crystal's structure and ground state.", "The gap in r²SCAN is typically 20 to 30% too narrow, by our tests."], "caution": "Some of these results are doubtful; see the notes after them.", "values": {"host_band_gap_eV": 5.08, "stable_charges": null, "transition_levels": [{"charges": "+2/+1", "above_valence_band_eV": 2.15, "below_conduction_band_eV": 2.94}, {"charges": "+1/0", "above_valence_band_eV": null, "below_conduction_band_eV": null}], "formation_energy_with_fermi_level_at_valence_band_top_eV": {"+2": -0.62, "+1": 1.53, "0": null}, "formation_energy_with_fermi_level_in_mid_gap_eV": 4.07, "growth_for_these_energies": {"favours_the_defect": "most", "chemical_potentials_from_elements_at_0_K_eV": {"Mg": -0.8}, "in_equilibrium_with": ["elemental C", "solid Mg₃N₂ from the Materials Project"]}, "opposite_growth": {"chemical_potentials_from_elements_at_0_K_eV": {"Mg": -0.95}, "in_equilibrium_with": ["elemental C", "N₂ gas at 1000 K and 1 bar"], "adds_to_formation_energy_eV": 0.16}, "unpaired_electrons": {"+2": 0, "+1": 1, "0": 0}, "capture_of_a_carrier": {"charge_before": 2, "captures": "electron", "zero_phonon_line_eV": 2.93, "relaxation_energy_eV": 2.12, "mean_phonon_energy_meV": 24, "huang_rhys_factor": 89.9, "classical_barrier_to_nonradiative_capture_eV": 0.08, "emission_peak_if_radiative_eV": 0.81, "emission_width_at_300_K_eV": 0.81}}, "structure": {"cell": {"a": 3.264, "c": 14.125}, "sites": [["Mg", "3a", 0, 0, 0], ["C", "3b", 0, 0, 0.5], ["N", "6c", 0, 0, 0.4134]], "relaxed_in": "r²SCAN", "starting_structure": "a calculated one from the Materials Project"}, "ground_state": {"method": "r²SCAN", "program": "our DFT code", "energy_above_hull_meV_per_atom": 0, "magnetic_order": "none"}, "notes_on_the_results": {"notes": ["Aligned by the mean electrostatic potential, HSE06's valence-band top lies 0.53 eV below r²SCAN's, and its conduction-band bottom 0.26 eV above r²SCAN's, whose gap is 4.29 eV with the supercell's settings. Unless it is said below, a deep level stays put while those edges move, so its depth changes by that edge's shift.", "At a charge of +2, it has 4 N at 1.99 to 2.16 Å and 3 C at 2.29 to 2.32 Å. At a charge of +1, with one unpaired electron and 54% of the atoms' spin on one C, it has 6 N at 2.01 to 2.44 Å and 3 C at 2.15 Å. At a charge of −1, with one unpaired electron and 52% of the atoms' spin on one C, it has 5 N at 2.04 to 2.38 Å and 3 C at 2.26 to 2.31 Å, and 2 C atoms have moved 0.7 to 0.8 Å off their sites. At a charge of −4, it has 6 N at 2.15 to 2.41 Å, 3 C at 2.53 Å and 1 Mg at 2.57 Å, and 6 C atoms have moved 0.7 to 0.8 Å off their sites.", "From its element at 0 K, whatever else that would form, it costs 0.80 eV less.", "At a charge of +2 the defect can capture an electron from the conduction-band bottom, which frees 2.93 eV. The atoms then move, by 5.6 amu^½ Å in mass-weighted distance, and give 2.12 eV to phonons, so the emission peaks at 0.81 eV. Of that relaxation, 0.38 eV is the correction for the cell's size, mostly for the ions' polarisation beyond it. The motion and its forces are only those within the cell. By the forces that set off that motion, the phonons' mean energy is 24 meV, and so the Huang–Rhys factor is 90. That makes the band 0.53 eV wide at half its height in the cold, and 0.81 eV at 300 K. The two states' parabolas cross 0.08 eV up, which is the classical barrier to capture without light. Any error in HSE06's gap passes into these energies. Stiff modes rule the phonons' mean energy, so the Huang–Rhys factor is a lower bound. The electron is taken from its band's edge, though by this method it first traps itself in this crystal, by 0.82 eV, which would lower the zero-phonon line by as much. In our tests in GaN, this method's emission peaks were 0.15 to 0.9 eV too low.", "The closed shell at a charge of 0 came out unstable beside a stable open one, from whose structure it wasn't started. So a lower form or spin of it may have been missed, and its energy and levels aren't settled. The closed shell at a charge of −2 came out unstable beside a stable open one, from whose structure it wasn't started. So a lower form or spin of it may have been missed, and its energy and levels aren't settled. A charge more negative than 0 would be unusual for this defect, and isn't counted. Its last electrons may be trapped on the host's atoms beside it. Whether a charge more negative than 0 is stable isn't known, since that turns on an energy that this method can't give.", "These numbers aren't settled, and are only for information. The charges that came out stable are +2, +1, −1 and −4. With the Fermi level at the valence-band top, the formation energy came out at 6.01 eV at a charge of 0, 7.94 eV at −1, 12.01 eV at −2, 17.08 eV at −3 and 19.55 eV at −4. Counted from the valence-band top, the runs put the level (+1/−1) at 3.20 eV and the level (−1/−4) at 3.87 eV.", "N₂ is taken as no richer than at 1000 K and 1 bar, and all else is at 0 K. With the Fermi level less than 0.31 eV above the valence-band top its energy is below zero, so it would form until it had pushed the Fermi level back.", "The size correction reaches 1.5 eV, so the energy at a charge of +2 is less sure. Its structure at a charge of 0 isn't described here, and may differ by bonds that are broken or made. Only its likeliest places were calculated, so a lower one may have been missed. Only the nearest neighbours are listed, so longer bonds may be left out. HSE06 often makes so wide a gap too narrow, by a few tenths of an eV or, in the widest, by over 2 eV, so levels may lie further from one edge or both than is given, and one just inside the true gap may be missed. The edges' error also passes into the formation energies of charged states, and of those with a shallow or localised carrier.", "The remaining notes are on the crystal's structure and ground state.", "Learned potentials relaxed some other structures of this formula and put them higher, and DFT didn't calculate them, so one may still be lower."]}, "run_times": {"this_property": ["Our DFT code, r²SCAN single point (4 atoms, 196 k-points): 2 s on 4 vCPUs (AMD EPYC).", "Our DFT code, HSE06 single point with band energies (4 atoms, 108 k-points, bands at 3 k-points): 5 s on 16 vCPUs (AMD EPYC).", "Our DFT code, r²SCAN single point with band energies (4 atoms, 392 k-points, bands at 4 k-points): 2 s on 4 vCPUs (AMD EPYC).", "Our DFT code, r²SCAN DFPT Γ-point phonons, permittivity and Born charges with their ground state (4 atoms, 196 k-points, 196-point k-mesh for the density and further k-points of its own for the field's response): 5 s on 4 vCPUs (AMD EPYC).", "pydefect, finite-size charge corrections, 20 runs: 1 to 3 s each on 4 vCPUs (AMD EPYC), summing to 36 s.", "Its runs, timed or not, include those on the perfect crystal, and any on an element, but not those behind its hull of competing phases."]}}